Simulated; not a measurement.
{"formula": "Ca6SnO8", "space_group": "Fm-3m", "property": "core-level binding energy in X-ray photoemission", "of": {"line": "O 1s"}, "method": {"name": "HSE06 without the valence electrons' spin–orbit coupling, with a core electron taken out of one atom in a supercell of 60 atoms, and the valence electrons relaxed (ΔSCF)", "program": "dft", "known_error": "In our tests without moments, this calculation in HSE06 missed 25 measured lines of B to Ti by 0.45 eV on average, mostly on the low side."}, "notes": ["The hole leaves the supercell charged. The DFT code adds 0.64 eV for its periodic images, with the electrons' permittivity of 3.3 that it gives in r²SCAN.", "Counted from the valence band's top, an energy tells as much of that top as of the atom's charge, and a spectrum that is counted from the Fermi level would lie higher.", "The sites of O are numbered as the structure lists them, and a value without a site is the mean over its atoms.", "The energies are the calculation's own, with no measured line to set their scale. In the supercell, the DFT code's search for a lower state of the electrons was off. Satellites, vibrations and surfaces are left out.", "The remaining notes are on the crystal's structure and ground state.", "The gap in r²SCAN is typically 20 to 30% too narrow, by our tests."], "values": {"binding_energy_from_the_valence_band_top_eV": 525.99, "binding_energy_from_the_valence_band_top_by_site_eV": {"O1": 525.96, "O2": 526.01}, "counted_from": "the valence band's top"}, "structure": {"cell": {"a": 9.521}, "sites": [["Ca", "24d", 0, 0.25, 0.25], ["Sn", "4a", 0, 0, 0], ["O", "8c", 0.25, 0.25, 0.25], ["O", "24e", 0.2208, 0, 0]], "relaxed_in": "r²SCAN", "starting_structure": "a calculated one, made by putting other elements into a structure from the Materials Project or the Crystallography Open Database and relaxing it with the learned potential PET-OMat"}, "ground_state": {"method": "r²SCAN", "program": "dft", "energy_above_hull_meV_per_atom": 14, "magnetic_order": "none"}, "notes_on_the_results": {"notes": ["The same calculation in plain r²SCAN gives a mean of 527.44 eV. Part of that difference is the core's own, and alike in all of the element's crystals."]}, "run_times": {"this_property": ["HSE06 single point (15 atoms, 16 k-points): 5 s on 16 vCPUs (AMD EPYC).", "r²SCAN DFPT permittivity and Born charges with their ground state (15 atoms, 4×4×4 k-mesh, 4×4×4 k-mesh for the density and further k-points of its own for the field's response): 6 s on 16 vCPUs (AMD EPYC).", "pydefect, image-charge correction: 2 s on 4 vCPUs (Intel Xeon).", "HSE06 ΔSCF core-level binding energy from a ground state and a spin-polarised core-hole run, 2 runs (60 atoms, 4 k-points): 4.7 to 10 min each on 16 vCPUs (AMD EPYC).", "r²SCAN single point (15 atoms, 16 k-points): 6 s on 4 vCPUs (AMD EPYC).", "r²SCAN ΔSCF core-level binding energy from a ground state and a spin-polarised core-hole run, 2 runs (60 atoms, 4 k-points): 20 to 33 s each on 16 vCPUs (AMD EPYC).", "Together these used 4.2 vCPU-hours."]}}